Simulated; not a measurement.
{"formula": "CeOS", "space_group": "P4/nmm", "property": "band gap", "method": {"name": "HSE06, without phonons or spin–orbit coupling, but for the values that name the coupling", "program": "dft", "known_error": "In our three tests on gaps that end in an empty f level, HSE06 without spin–orbit coupling lay 0 to 1.1 eV above the measured optical gap."}, "structure": {"origin_choice": 2, "cell": {"a": 3.878, "c": 6.666}, "sites": [["Ce", "2c", 0.25, 0.25, 0.1943], ["O", "2a", 0.75, 0.25, 0], ["S", "2c", 0.25, 0.25, 0.6348]], "relaxed_in": "r²SCAN", "starting_structure": "a calculated one from the Alexandria database"}, "values": {"band_gap_eV": 0.95, "gap_type": "direct", "valence_top_at": "Γ", "conduction_bottom_at": "Γ", "least_direct_gap_eV": 0.95, "band_gap_with_spin_orbit_eV": 0.85}, "ground_state": {"method": "r²SCAN", "program": "dft", "energy_above_hull_meV_per_atom": 0, "band_gap_eV": 0.36, "magnetic_order": "none"}, "notes_on_the_results": {"notes": ["The gap with spin–orbit coupling is HSE06's, less the 0.10 eV that the coupling takes from the gap in r²SCAN on this structure."]}, "run_times": {"this_property": ["HSE06 single point with band energies (6 atoms, 144 k-points, bands at 1 k-point): 45 s on 16 vCPUs (Intel Xeon).", "HSE06 single point (6 atoms, 144 k-points): 12 s on 16 vCPUs (AMD EPYC).", "r²SCAN+SOC single point with band energies (6 atoms, 150 k-points, with a search for the band edges over many further k-points): 3 s on 16 vCPUs (AMD EPYC).", "Together these used 16 vCPU-minutes.", "Of these, the runs added for a study of the band edges with spin–orbit coupling (methods run: r²SCAN+SOC) used 48 vCPU-seconds.", "A calculation may also rest on runs that weren't added for it."]}}